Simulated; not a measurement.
{"material": "amorphous Si₆₀La₂₄Al₁₆ oxide", "nominal_atomic_percent": {"Al": 5.71, "La": 8.57, "O": 64.29, "Si": 21.43}, "how_its_cells_were_made": "The learned potential PET-MAD-S 1.6 cooled 6 melts of about 98 atoms (starting temperature 3800 to 4400 K) at 84 to 96 K/ps, with its pressure corrected to DFT's, to 45% of their starting temperature, and then to 300 K in a few ps. VASP, in r²SCAN+rVV10 without spin, then relaxed each glass's atoms and volume at 0 K. Springs kept the hot anions from pairing. So fast a quench leaves more disorder than a real glass has, and the composition may really crystallise or unmix.", "cell": "Number 4 of 6. One cell's values scatter about the glass's.", "atoms_in_the_cell": {"Al": 5, "La": 9, "O": 63, "Si": 21}, "structure": {"method": "A learned potential's quench, last relaxed in r²SCAN+rVV10 by our DFT code.", "cubic_cell_side_angstrom": 11.124, "positions_angstrom": {"Al": [[7.51, 1.24, 8.52], [2.93, 3.29, 0.65], [1.13, 7.22, 6.2], [4.02, 6.79, 5.13], [8.29, 6.69, 2.68]], "La": [[1.57, 8.74, 3.09], [5.91, 8.66, 9.35], [3.54, 3.1, 5.71], [5.93, 5.12, 1.39], [10.89, 0.61, 2.03], [5.55, 0.86, 0.62], [2.08, 6.45, 10.15], [9.25, 4.11, 5.2], [9.27, 5.57, 10.47]], "O": [[0.04, 9.51, 1.24], [9.13, 6.35, 4.22], [10.96, 7.9, 5.2], [8.4, 5.51, 1.43], [4.85, 9.74, 0.11], [8.08, 6.95, 9.13], [8.79, 8.23, 2.02], [4.14, 6.75, 8.83], [8.74, 10.7, 3.12], [6.55, 6.93, 2.89], [2.2, 3.69, 10.25], [5.29, 7.24, 0.24], [10.6, 3.43, 7.21], [10.93, 2.69, 3.81], [11.04, 7.22, 10.89], [1.46, 7.79, 7.85], [0.67, 5.52, 6.34], [5.6, 2.29, 4.67], [3.28, 4.8, 1.5], [8.87, 7.3, 6.73], [6.28, 6.64, 7.42], [0.45, 10.55, 4.45], [7.93, 2.04, 4.5], [2.51, 1.94, 3.67], [0.27, 1.17, 6.57], [9.21, 1.51, 8.27], [4.27, 8.36, 2.47], [1.25, 2.97, 1.62], [2.73, 8.1, 0.43], [3.39, 1.69, 1.12], [6.94, 4.68, 10.38], [6.54, 9.47, 2.91], [5.19, 4.27, 8.39], [4.15, 5.53, 6.4], [2.01, 3.63, 7.7], [0.83, 9.45, 9.77], [0.25, 5.21, 9.02], [1.95, 4.34, 3.88], [4.64, 0.33, 2.78], [7.6, 10.85, 9.45], [9.59, 0.7, 0.12], [3.22, 1.5, 9.06], [8.42, 8.78, 4.75], [7.18, 4.42, 3.88], [4.75, 3.45, 10.97], [6.53, 2.19, 9.62], [0.06, 9.83, 7.14], [6.85, 10.89, 5.12], [7.61, 10.29, 0.76], [4.04, 5.76, 3.7], [9.35, 11.02, 5.74], [6.79, 1.65, 7.0], [1.58, 6.54, 2.52], [2.48, 7.57, 5.19], [0.59, 1.93, 9.07], [6.47, 2.61, 2.08], [3.79, 1.13, 6.61], [2.49, 10.32, 7.92], [5.23, 8.02, 4.89], [8.28, 4.85, 7.23], [9.46, 9.27, 10.34], [5.0, 10.63, 8.48], [2.0, 10.93, 2.25]], "Si": [[2.06, 2.62, 9.07], [6.72, 1.33, 5.48], [1.26, 3.01, 3.23], [3.69, 0.29, 7.99], [4.27, 8.39, 0.8], [5.65, 8.19, 3.37], [6.78, 2.91, 3.6], [7.9, 6.35, 7.63], [10.98, 10.86, 5.89], [7.96, 9.57, 2.16], [9.4, 7.59, 5.25], [8.69, 10.65, 10.65], [1.21, 9.37, 8.2], [3.17, 0.86, 2.54], [0.59, 4.56, 7.61], [5.86, 3.65, 9.78], [2.67, 5.46, 2.87], [4.92, 5.78, 7.82], [10.94, 8.84, 10.91], [10.66, 1.9, 7.82], [8.33, 10.37, 4.7]]}}, "density": {"method": "The volume that VASP's r²SCAN+rVV10 gave after the learned potential's quench.", "known_error": "It was 4% from the measured density (root mean square) in 45 oxide glasses and dense films.", "g_per_cm3": 3.6}, "thermal_conductivity": {"method": "Calculated by the harmonic theory of Allen and Feldman, in r²SCAN+rVV10 without spin, by our plane-wave PAW DFT code. That relaxed the cell's atoms again at its volume, to 0.003 eV/Å, and found its force constants by perturbation theory, at 500 eV and Γ. They were interpolated to 4×4×4 wavevectors, with the long-ranged forces of the Born charges. A mode's diffusivity sums its couplings to the others by the heat flux, and we gave that sum's delta function a Gaussian's standard deviation of 1.4 meV, which is four spacings of the lower half of the modes. The modes have Bose–Einstein statistics, and the structure is frozen at every temperature. Anharmonicity, the long free paths of sound waves, any electrons' heat and a film's interfaces are left out.", "known_error": "It usually reads low, and it failed its check on films. For about 55 bulk oxide glasses at room temperature, it gave a median 0.8 of the measured value, and 0.65 to 1.1 for eight in ten. About a quarter of those were measured as diffusivities, which we multiplied by our own heat capacities. For 19 oxide and nitride films the median was 0.8 too, but that range was 0.5 to 1.6, and it predicted the changes between one laboratory's films no better than assuming none. In–Zn and In–Ga–Zn oxides read 0.45 to 0.75, and no oxide of Hf or Zr could be checked. Other temperatures are nearly unchecked, and the cold values can be much lower still, as Si₃N₄'s was at 100 K.", "at_300_k_w_per_m_k": 0.701, "along_x_y_and_z_at_300_k_w_per_m_k": [0.666, 0.713, 0.725], "by_temperature_w_per_m_k": {"100 K": 0.377, "150 K": 0.504, "200 K": 0.591, "250 K": 0.654, "300 K": 0.701, "400 K": 0.766, "500 K": 0.806, "600 K": 0.833}}, "dielectric_response": {"method": "Perturbation theory in r²SCAN+rVV10 by our DFT code, on a shifted 2×2×2 mesh, with the ions' part from the harmonic modes at Γ. One soft mode can dominate that part in a cell.", "known_error": "These weren't themselves checked against measurements. In 356 oxide cells both constants were a median 2% above those of a method in VASP, whose static constant erred by about 25% against measured oxides. That one was 1.6 to 1.8 times too high for five of nine films with much La or Zr, and only 0.4 to 0.6 of the four highest measured constants, those of Nb₂O₅, SrTa₂O₆, LaLuO₃ and a bismuth borate.", "electronic_dielectric_constant": 2.79, "static_dielectric_constant": 9.3, "mean_born_charges_e": {"Al": 2.77, "La": 3.94, "O": -1.83, "Si": 3.15}}, "run_times": ["r²SCAN+rVV10 relaxation, perturbation theory with a field and Allen–Feldman sums in our DFT code (98 atoms): 423 s on 16 vCPUs (AMD EPYC)."]}